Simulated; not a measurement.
{"formula": "Mn3AlC", "space_group": "Pm-3m", "property": "Raman spectrum", "method": {"name": "harmonic modes at Γ, from force constants by displacements in r²SCAN", "program": "The DFT code, with our own scripts for the modes and their symmetries", "known_error": "In our tests on 8 metals, half of 23 measured Raman lines were met within 2.1%, but three were 13 to 15% off."}, "notes": ["The magnetic order has less symmetry than the atoms, and the modes are averaged over its domains, so any splitting that it causes is left out.", "Scattering by magnons is left out.", "The k-points can move a metal's low modes far: in our tests a denser mesh raised one by half in one metal, and made a large imaginary one real in another.", "The remaining notes are on the crystal's structure and ground state.", "A non-collinear magnetic order, of which none was calculated, may be lower.", "r²SCAN can give a metal moments that are too large, or that the real one lacks, and can choose the wrong order."], "caution": "The crystal's structure or ground state is in some doubt; see the notes after the results.", "structure": {"cell": {"a": 3.958}, "sites": [["Mn", "3c", 0, 0.5, 0.5], ["Al", "1a", 0, 0, 0], ["C", "1b", 0.5, 0.5, 0.5]], "relaxed_in": "r²SCAN", "starting_structure": "a calculated one from the Materials Project"}, "values": {"lines_allowed_by_symmetry": 0, "strongest_line_cm-1": null, "strongest_line_percent_of_area": null, "strongest_line_efficiency_1e-9_per_cm_per_sr": 0, "total_efficiency_1e-9_per_cm_per_sr": 0, "lines": [], "optical_modes_by_where_symmetry_allows_them": {"infrared": "3T1u", "neither Raman nor infrared": "T2u"}}, "ground_state": {"method": "r²SCAN", "program": "dft", "energy_above_hull_meV_per_atom": 0, "magnetic_order": "antiferromagnetic"}, "notes_on_the_results": {"notes": ["There is no first-order Raman line. Weaker scattering by pairs of phonons isn't calculated.", "A separate calculation of its harmonic spectrum, by frozen waves, found no imaginary mode at its own wavevectors.", "The remaining notes are on the crystal's structure and ground state.", "In its magnetic order, a distortion strains the crystal by up to 1.8% and shifts atoms by up to 0.03 Å, which is averaged out in the structure that is given."]}, "run_times": {"this_property": ["r²SCAN finite-difference Γ-point phonons with their ground state (10 atoms, 810 k-points, spin-polarised): 12 min on 16 vCPUs (AMD EPYC)."]}}